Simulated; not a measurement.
{"formula": "C9H8ClCoN3O3", "space_group": "Cc", "property": "effective masses", "method": {"name": "r²SCAN+rVV10 without spin–orbit coupling or phonons, as the bare bands' conductivity masses, averaged over each edge's carriers at 300 K", "program": "The DFT code and BoltzTraP2 26.3.1", "known_error": "We have no test on magnets or on bands as narrow as its electrons' and holes', whose masses depend strongly on the functional, and whose real carriers often hop as small polarons."}, "notes": ["A carrier's mass is the harmonic mean over directions.", "The distance to the next band is the least at one k-point, among the states within 0.1 eV of the edge.", "A density-of-states mass is that of one band with both spins which would hold as many carriers.", "The moments are held in their order, which a real crystal may have lost at 300 K. Another order, even of nearly the same energy, can halve or double a heavy mass.", "Values are capped at 50 mₑ. A heavier mass is only rough, and the interpolation's noise can make it far too light.", "Coordinates of k are in the reciprocal axes of the conventional cell.", "The remaining notes are on the crystal's structure and ground state.", "Without a U, the gap in r²SCAN+rVV10 of a compound with moments on an open d shell can be several times too narrow.", "r²SCAN+rVV10 can choose the wrong magnetic order, or give one to a crystal that really has none."], "caution": "Some of these results are doubtful; see the notes after them.", "structure": {"cell": {"a": 8.592, "b": 19.261, "c": 6.638, "beta": 97.97}, "sites": [["Co", "4a", -0.0015, 0.2045, 0.0092], ["C", "4a", 0.0356, 0.4174, 0.1281], ["C", "4a", 0.0395, 0.0456, 0.9875], ["C", "4a", 0.0685, 0.3466, 0.1296], ["C", "4a", 0.1201, 0.0169, 0.4918], ["C", "4a", 0.205, 0.3065, 0.2238], ["C", "4a", 0.268, 0.1088, 0.0041], ["C", "4a", 0.2839, 0.0155, 0.5094], ["C", "4a", 0.3577, 0.0493, 0.0157], ["C", "4a", 0.3815, 0.0772, 0.5337], ["O", "4a", 0.0946, 0.2294, 0.739], ["O", "4a", 0.2002, 0.2417, 0.1903], ["O", "4a", 0.3113, 0.3387, 0.3346], ["N", "4a", 0.111, 0.1075, 0.9944], ["N", "4a", 0.3331, 0.1428, 0.4825], ["N", "4a", 0.4456, 0.1893, 0.5376], ["H", "4a", 0.0551, 0.0653, 0.4863], ["H", "4a", 0.0342, 0.2218, 0.6052], ["H", "4a", 0.1111, 0.4584, 0.1946], ["H", "4a", 0.1731, 0.2656, 0.7331], ["H", "4a", 0.232, 0.1598, 0.3988], ["H", "4a", 0.3218, 0.1597, 0.0062], ["H", "4a", 0.4127, 0.4528, 0.4798], ["H", "4a", 0.4841, 0.0536, 0.0279], ["Cl", "4a", 0.3958, 0.3261, 0.8208]], "relaxed_in": "r²SCAN+rVV10", "starting_structure": "a measured one from the Crystallography Open Database"}, "values": {"electron_mass_mₑ": 10, "electron_masses_by_direction_mₑ": {"along b": 4.6, "at 2° from a": 16, "at 2° from the normal to the ab plane": "over 50"}, "electron_density_of_states_mass_mₑ": 9.7, "effective_density_of_conduction_states_at_300_K_per_cm3": 7.6e+20, "conduction_bottom_at": "zone-boundary point k = (0.5, 0.5, −0.5)", "distance_to_the_next_conduction_band_of_its_spin_eV": 0.0, "distance_to_the_conduction_bottom_of_the_other_spin_eV": 0.26, "hole_mass_mₑ": 7.1, "hole_masses_by_direction_mₑ": {"at 6° from [101]": 5.0, "along b": 5.1, "at 21° from [10−1]": 44}, "hole_density_of_states_mass_mₑ": 3.7, "effective_density_of_valence_states_at_300_K_per_cm3": 1.8e+20, "valence_top_at": "Γ", "distance_to_the_next_valence_band_of_its_spin_eV": 0.0, "distance_to_the_valence_top_of_the_other_spin_eV": 0.45}, "ground_state": {"method": "r²SCAN+rVV10", "program": "dft", "energy_above_hull_meV_per_atom": 202, "magnetic_order": "ferromagnetic", "kind_of_order_is_decided_in_this_method": false}, "notes_on_the_results": {"notes": ["Electrons, whose edge lies at the zone-boundary point k = (0.5, 0.5, −0.5): 4.64 mₑ along b, 15.9 at 2° from a and 110 at 2° from the normal to the ab plane, with a harmonic mean of 10.4. Their density-of-states mass, that of one band with both spins which would hold as many carriers as all their valleys do, is 9.69 mₑ. At the edge's own wavevector, the next band of its spin lies 0.14 eV higher. Among the states within 0.1 eV of the edge, that vertical distance falls to zero. The other spin's edge lies about 0.26 eV higher.", "HSE06 puts the conduction bottom at zone-boundary point k = (0.5, 0.5, 0), so the electrons' masses may differ from these.", "The gap of these bands, 1.58 eV, is well under HSE06's, 3.54, but HSE06 can overstate the gaps of such compounds, so either may be the nearer.", "The remaining notes are on the crystal's structure and ground state.", "The magnetic order is undecided, since the lowest states are too close to rank with confidence.", "The gap depends on the order: in r²SCAN+rVV10 and on the same k-points, another state, with opposed spins and no net moment, has a gap that is 0.07 eV wider."]}, "run_times": {"this_property": ["r²SCAN+rVV10 single point with band energies, 5 runs (50 atoms, 80 k-points, spin-polarised): from 1.8 min (bands at 40 k-points) to 4.5 min (bands at 320 k-points) on 16 vCPUs (AMD EPYC), summing to 19 min.", "BoltzTraP2, band interpolation and Boltzmann transport (50 atoms, 12 bands, 527 irreducible k-points): 7 s on 4 vCPUs (Intel Xeon).", "Together these used 5.1 vCPU-hours."]}}